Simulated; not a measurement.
{"formula": "Cs2ZnSn3Se8", "space_group": "P2_12_12_1", "property": "relaxed structure and ground state", "method": {"name": "PBE", "program": "VASP 6.6.1", "in_general": "The crystal is relaxed with density functional theory in VASP, a plane-wave PAW code, using PBE, a GGA functional, with spin. DFT starts from a learned potential's guess (PET-MAD or PET-OMat) where that lies near the starting structure, and from the starting structure too where the guess goes far. A few collinear magnetic orders are tried wherever a moment survives, and the relaxation keeps the starting symmetry unless such an order lowers it. All this is at 0 K, for perfectly ordered crystals, without zero-point energy, spin–orbit coupling, a Hubbard U or long-range dispersion forces. VASP gives the energies, forces and stresses, and our own optimiser moves the atoms and the cell, with the stress corrected for the finite cutoff."}, "structure": {"cell": {"a": 7.934, "b": 13.743, "c": 18.918}, "sites": [["Cs", "4a", 0.1899, 0.1985, 0.1671], ["Cs", "4a", 0.2693, 0.1365, 0.5548], ["Zn", "4a", 0.0138, 1.0079, 0.3467], ["Sn", "4a", 0.0053, 0.4822, 0.6437], ["Sn", "4a", 0.2093, 0.4408, 0.9846], ["Sn", "4a", 0.2536, 0.458, 0.3168], ["Se", "4a", 0.0071, 0.0966, 0.9672], ["Se", "4a", 0.0047, 0.1103, 0.7541], ["Se", "4a", 0.0352, 0.9198, 0.2303], ["Se", "4a", 0.0375, 0.8853, 0.4431], ["Se", "4a", 0.2308, 0.6206, 0.1514], ["Se", "4a", 0.2013, 0.3637, 0.8586], ["Se", "4a", 0.213, 0.6215, 0.9422], ["Se", "4a", 0.2499, 0.1284, 0.3561]], "relaxed_in": "PBE", "starting_structure": "a measured one from the Crystallography Open Database", "before_relaxation": {"space_group": "P2_12_12_1", "cell": {"a": 7.815, "b": 12.653, "c": 18.375}, "sites": [["Cs", "4a", 0.2308, 0.1818, 0.1561], ["Cs", "4a", 0.2489, 0.1285, 0.5534], ["Zn", "4a", 0.015, 0.9987, 0.3469], ["Sn", "4a", 0.0018, 0.4866, 0.6508], ["Sn", "4a", 0.2285, 0.4298, 0.9851], ["Sn", "4a", 0.2385, 0.4483, 0.3186], ["Se", "4a", 0.0099, 0.1189, 0.9552], ["Se", "4a", 0.0125, 0.1146, 0.7405], ["Se", "4a", 0.0327, 0.8893, 0.2356], ["Se", "4a", 0.0377, 0.8777, 0.4527], ["Se", "4a", 0.2321, 0.62, 0.1561], ["Se", "4a", 0.2399, 0.357, 0.8555], ["Se", "4a", 0.2422, 0.6245, 0.9492], ["Se", "4a", 0.2482, 0.1313, 0.3517]]}}, "values": {"volume_Å3_per_atom": 36.83, "density_g_per_cm3": 4.25, "formation_energy_eV_per_atom": -0.686, "band_gap_eV": 1.26, "least_direct_gap_eV": 1.26, "magnetic_order": "none"}, "measured": ["Measured at an unlisted temperature: a = 7.815 Å, b = 12.653 Å and c = 18.375 Å (Morris et al., Chemistry of Materials, 2013; COD 4001812). The relaxed volume is 13.5% larger. In the measured cell, the relaxed fractional coordinates put the farthest atom 0.43 Å from its measured place. One Cs atom's nearest Cs in the measured crystal lies at 4.36 Å, and in the relaxed one those two lie 5.08 Å apart. Either the calculation or the measurement may be at fault, since published coordinates are often much less sure than the cell."], "notes_on_the_results": {"notes": ["Relaxed Cs₂ZnSn₃Se₈: space group P2_12_12_1, 56 atoms in the primitive cell, 36.83 Å³ per atom, 4.25 g/cm³", "Neighbours: Cs1 has 8 Se at 3.73 to 4.29 Å [1 more Se at 4.55 Å]. Cs2 has 9 Se at 3.75 to 4.44 Å [1 more Se at 5.27 Å]. Zn has 4 Se at 2.48 to 2.52 Å [ZnSe₄ tetrahedron, angles 100 to 118°]. Sn1, Sn2 and Sn3 have 4 Se at 2.51 to 2.62 Å [SnSe₄ tetrahedron, angles 96 to 118°]. Se1, Se2 and Se6 have 2 Sn at 2.58 to 2.62 Å (84 to 97° apart) and 2 Cs at 3.92 to 4.33 Å. Se3 has 1 Sn at 2.51 Å, 1 Zn at 2.52 Å (Sn–Se–Zn 99°) and 3 Cs (1 at 3.75, 1 at 4.03 and 1 at 4.20 Å). Se4 has 1 Zn at 2.49 Å, 1 Sn at 2.51 Å (Zn–Se–Sn 98°) and 2 Cs at 3.77 and 4.44 Å. Se5 has 1 Zn at 2.48 Å, 1 Sn at 2.53 Å (Zn–Se–Sn 107°) and 1 Cs at 3.81 Å. Se7 has 2 Sn at 2.61 and 2.62 Å (83° apart) and 3 Cs (1 at 3.83, 1 at 3.95 and 1 at 4.11 Å). Se8 has 1 Zn at 2.51 Å, 1 Sn at 2.53 Å (Zn–Se–Sn 102°) and 2 Cs at 3.73 and 3.76 Å. The shortest Sn–Sn distance is 3.48 Å and Zn–Sn 3.76 Å.", "DFT ends in this structure both from the starting structure and from a learned potential's guess.", "Formation energy: −0.686 eV per atom, from bcc Cs (space group Im-3m), hcp Zn (space group P6_3/mmc), grey Sn (space group Fd-3m) and trigonal Se (space group P3_121).", "Magnetism: no moments survive from a start with parallel spins.", "Band gap (PBE): 1.26 eV, direct, at Γ."]}, "run_times": {"this_calculation": ["The learned potential PET-MAD, first guess at the structure, which DFT may not use (56 atoms): 26 s on 4 vCPUs (AMD EPYC).", "VASP, PBE single point, 2 runs (56 atoms, 4 k-points, spin-polarised, light settings): 13 to 16 min each on 32 vCPUs (AMD EPYC).", "The learned potential PET-OMat, finite-difference Hessian to precondition DFT's relaxation, 6 runs (56 atoms): 16 to 25 s each on 4 vCPUs, summing to 2.0 min.", "VASP, PBE relaxation, 6 runs (56 atoms): from 30 min (4 k-points, 3 steps) to 81 min (4 k-points, 10 steps) on 32 vCPUs, summing to 5.9 h.", "VASP, PBE single point with band energies (56 atoms, 6 k-points, bands at 36 k-points): 2.2 h on 32 vCPUs (AMD EPYC).", "Together these used 275 vCPU-hours."]}}